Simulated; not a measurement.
{"material": "amorphous In₅₆Sn₂₇Ga₁₇ oxide", "family": "amorphous oxide semiconductors", "design": {"base": "In", "second": "Sn", "second_percent": 27, "third": "Ga", "third_percent": 17, "fourth": null, "fourth_percent": 0}, "nominal_atomic_percent": {"Ga": 6.45, "In": 21.25, "O": 62.05, "Sn": 10.25}, "method": "One cell of this glass, which learned potentials quenched from the melt and DFT then relaxed. One cell's values scatter about the glass's. Springs kept the hot anions from pairing. So fast a quench leaves more disorder than a real glass has, and the composition may really crystallise or unmix. VASP then calculated the cells in r²SCAN+rVV10 at one k-point, without spin. A cell counts as relaxed if no force is over 0.15 eV/Å. A learned potential proposes how the ions follow a strain or a field, and directions in which it slides are pinned. That can leave one cell's modulus a fifth too high. The moduli are Voigt's averages, an upper bound. Neighbours are counted within 1.32 times the cation's usual distance to its three nearest anions, and their means are over the cations. The mean bond length averages each kind of bond's median. The formation energy is from the elements' crystals and molecules, whose runs had their own cutoff and k-meshes, with no correction. The electrons' responses are plain r²SCAN's. The spectrum is of independent electrons on a finer mesh, with the empty bands raised by HSE06's shift. Tauc's line is fitted where α is 30,000 to 200,000 per cm, and no gap is given where it ends well below the cells' lowest transitions. The index is at 633 nm, from ε∞ in a finite field, with that spectrum's dispersion.", "check_against_measurements": {"summary": "Against measurements on dense films and bulk glasses of oxides and oxynitrides, this method's mean error, and its root-mean-square error in a change, were: density 1% low and 5% (45 cases); Young's modulus 18% low and 21% (29 cases); index 1% high and 3% (34 cases); dielectric constant κ 3% low and 37% (76 cases); Tauc gap 13% low and 23% (31 cases, and 1 with no value). Over amorphous materials of all sorts, they were 1% high and 2% for 50 bond lengths, and 1% high and 13% for 53 coordination numbers. No formation energy or thermal conductivity was compared.", "properties": {"density": {"bar": "met", "least_change_taken_as_resolved": "12%"}, "Young's modulus": {"bar": "missed, with an error in a change of 21% (23% among films), against a bar of 11% and 64% for predicting no change", "least_change_taken_as_resolved": "26%"}, "refractive index": {"bar": "missed, with an error in a change of 4.1% among films, against a bar of 3.5% and 19% for predicting no change", "least_change_taken_as_resolved": "7%"}, "dielectric constant κ": {"bar": "missed, with an error in a change of 37% (45% among films), against a bar of 15% and 90% for predicting no change", "least_change_taken_as_resolved": "57%"}, "mean bond length": {"bar": "missed, with an error in a change of 2.7% among films, against a bar of 2% and 22% for predicting no change", "least_change_taken_as_resolved": "4%"}, "mean coordination number": {"bar": "missed, with an error in a change of 13% (15% among films), against a bar of 10% and 69% for predicting no change", "least_change_taken_as_resolved": "17%"}}}, "atoms_in_the_cell": {"Ga": 6, "In": 22, "O": 64, "Sn": 11}, "density_g_per_cm3": 6.666, "youngs_modulus_gpa": 127.199, "mean_coordination": 5.769, "mean_bond_length_angstrom": 2.114, "formation_energy_ev_per_atom": -1.824, "bulk_modulus_gpa": 123.395, "shear_modulus_gpa": 47.884, "failures": [], "structure_from_the_learned_potential": {"cubic_cell_side_angstrom": 10.983, "positions_angstrom": {"Ga": [[3.618, 0.623, 8.238], [4.38, 3.389, 8.973], [8.779, 0.013, 5.392], [5.541, 5.221, 7.266], [3.437, 6.28, 9.932], [3.143, 9.633, 2.163]], "In": [[0.757, 0.166, 4.162], [0.632, 1.051, 7.422], [6.955, 7.927, 6.188], [0.166, 10.243, 0.693], [6.96, 5.086, 4.35], [9.353, 2.989, 3.85], [4.133, 4.27, 1.324], [9.567, 5.814, 6.676], [3.533, 9.881, 5.817], [2.388, 9.142, 9.302], [3.905, 1.428, 2.91], [5.793, 6.939, 1.406], [7.223, 3.342, 1.601], [8.071, 10.956, 8.391], [1.114, 3.767, 9.325], [9.283, 2.213, 10.376], [5.786, 8.585, 9.048], [9.161, 8.057, 3.414], [5.938, 2.039, 5.327], [1.643, 6.772, 1.337], [9.719, 5.244, 1.21], [5.458, 0.797, 0.203]], "O": [[4.024, 8.145, 10.09], [9.491, 3.913, 5.759], [7.856, 9.567, 4.695], [9.696, 7.746, 7.651], [6.788, 3.911, 6.295], [3.707, 6.172, 8.076], [0.339, 3.753, 3.497], [2.89, 7.676, 5.594], [0.775, 0.737, 2.066], [1.249, 1.813, 5.46], [6.329, 10.188, 1.606], [3.729, 0.087, 1.208], [2.461, 6.252, 3.227], [1.647, 6.841, 10.213], [6.752, 7.372, 10.581], [1.946, 0.159, 8.903], [0.341, 9.096, 9.961], [6.141, 4.958, 0.668], [6.55, 6.764, 7.959], [9.779, 0.983, 4.254], [3.985, 1.018, 6.454], [9.695, 2.805, 1.708], [4.168, 2.85, 4.459], [5.21, 5.614, 3.082], [1.403, 10.264, 6.196], [10.699, 6.636, 2.709], [9.806, 10.586, 6.991], [7.702, 1.256, 6.294], [4.064, 9.758, 7.94], [7.562, 1.428, 0.661], [4.445, 8.374, 2.659], [7.733, 1.969, 8.868], [3.173, 4.267, 10.083], [3.721, 6.239, 0.819], [0.54, 5.478, 8.179], [2.67, 2.958, 2.048], [9.417, 6.561, 10.51], [1.641, 8.876, 1.504], [4.606, 1.615, 9.43], [5.234, 2.48, 1.51], [8.602, 4.881, 8.257], [7.119, 7.838, 2.838], [9.418, 9.454, 1.701], [6.706, 10.339, 10.033], [4.333, 3.713, 7.144], [6.989, 9.463, 7.535], [7.183, 2.945, 3.765], [2.128, 4.788, 5.627], [8.327, 6.702, 5.157], [9.466, 0.03, 10.307], [5.239, 8.712, 5.093], [0.439, 2.339, 10.641], [8.434, 4.115, 10.857], [0.291, 6.679, 5.676], [10.249, 2.458, 8.212], [1.323, 8.025, 7.795], [2.813, 10.551, 3.804], [5.501, 6.148, 5.602], [2.147, 2.589, 7.92], [0.748, 4.799, 0.822], [5.874, 4.494, 9.012], [8.337, 4.955, 2.73], [5.479, 0.388, 4.026], [10.544, 9.243, 4.53]], "Sn": [[0.751, 2.798, 1.615], [2.875, 2.862, 6.002], [7.405, 5.583, 9.812], [0.859, 5.522, 4.113], [10.845, 7.235, 9.315], [10.961, 8.851, 6.443], [6.17, 9.57, 3.483], [8.034, 10.407, 0.643], [4.168, 6.933, 4.235], [8.424, 3.052, 7.307], [2.085, 6.333, 6.941]]}}, "structure_relaxed_by_dft": {"cubic_cell_side_angstrom": 10.953, "positions_angstrom": {"Ga": [[3.603, 0.618, 8.224], [4.368, 3.374, 8.954], [8.751, 0.018, 5.378], [5.52, 5.217, 7.246], [3.442, 6.259, 9.909], [3.127, 9.609, 2.148]], "In": [[0.759, 0.164, 4.15], [0.625, 1.049, 7.426], [6.945, 7.909, 6.166], [0.16, 10.225, 0.676], [6.937, 5.084, 4.327], [9.326, 2.984, 3.847], [4.131, 4.274, 1.355], [9.544, 5.798, 6.66], [3.522, 9.849, 5.808], [2.378, 9.11, 9.297], [3.891, 1.427, 2.902], [5.77, 6.953, 1.391], [7.207, 3.326, 1.599], [8.036, 10.94, 8.36], [1.117, 3.775, 9.346], [9.255, 2.193, 10.351], [5.763, 8.567, 9.008], [9.139, 8.021, 3.398], [5.914, 2.048, 5.319], [1.63, 6.748, 1.329], [9.698, 5.226, 1.201], [5.45, 0.796, 0.206]], "O": [[4.024, 8.124, 10.08], [9.485, 3.892, 5.758], [7.84, 9.535, 4.678], [9.658, 7.737, 7.624], [6.774, 3.917, 6.281], [3.712, 6.162, 8.044], [0.336, 3.748, 3.471], [2.871, 7.653, 5.571], [0.782, 0.724, 2.064], [1.229, 1.815, 5.451], [6.301, 10.115, 1.591], [3.715, 0.094, 1.187], [2.457, 6.22, 3.213], [1.644, 6.818, 10.177], [6.755, 7.383, 10.548], [1.932, 0.157, 8.908], [0.32, 9.069, 9.926], [6.146, 4.971, 0.665], [6.531, 6.757, 7.937], [9.749, 0.978, 4.226], [3.97, 1.014, 6.432], [9.666, 2.784, 1.699], [4.149, 2.854, 4.443], [5.188, 5.583, 3.064], [1.404, 10.24, 6.191], [10.686, 6.612, 2.686], [9.782, 10.559, 6.974], [7.677, 1.263, 6.284], [4.054, 9.721, 7.922], [7.548, 1.394, 0.684], [4.427, 8.348, 2.653], [7.681, 1.974, 8.858], [3.168, 4.261, 10.068], [3.712, 6.231, 0.831], [0.534, 5.456, 8.153], [2.663, 2.956, 2.047], [9.392, 6.545, 10.48], [1.624, 8.851, 1.483], [4.609, 1.603, 9.406], [5.221, 2.483, 1.499], [8.575, 4.878, 8.242], [7.094, 7.795, 2.849], [9.39, 9.416, 1.695], [6.673, 10.309, 9.992], [4.326, 3.696, 7.117], [6.962, 9.453, 7.495], [7.159, 2.939, 3.76], [2.132, 4.775, 5.609], [8.317, 6.683, 5.136], [9.43, 0.013, 10.263], [5.22, 8.696, 5.082], [0.449, 2.286, 10.609], [8.419, 4.096, 10.825], [0.289, 6.668, 5.656], [10.2, 2.439, 8.203], [1.325, 8.005, 7.774], [2.816, 10.522, 3.796], [5.481, 6.139, 5.576], [2.136, 2.592, 7.917], [0.748, 4.758, 0.765], [5.856, 4.489, 8.999], [8.336, 4.942, 2.736], [5.485, 0.407, 3.999], [10.53, 9.205, 4.504]], "Sn": [[0.751, 2.77, 1.604], [2.855, 2.853, 5.987], [7.384, 5.575, 9.799], [0.856, 5.506, 4.105], [10.812, 7.215, 9.281], [10.933, 8.83, 6.42], [6.157, 9.549, 3.481], [8.001, 10.344, 0.624], [4.152, 6.914, 4.214], [8.393, 3.052, 7.302], [2.08, 6.313, 6.924]]}}, "run_times": ["melt and quench on the learned potential PET-MAD-S 1.6 (with VASP's single points, to correct its pressure), 6 runs (100 to 103 atoms): 3,700 to 7,928 s each on 16 vCPUs (AMD EPYC).", "r²SCAN+rVV10 relaxation in VASP, 6 runs (100 to 103 atoms): 830 to 9,293 s each on 16 vCPUs (AMD EPYC, Intel Xeon).", "r²SCAN response to a field in VASP, 4 runs (100 to 103 atoms): 2,013 to 3,761 s each on 16 vCPUs (AMD EPYC, Intel Xeon).", "r²SCAN+rVV10 force constants in VASP, 4 runs (100 to 103 atoms): 1,883 to 2,121 s each on 16 vCPUs (AMD EPYC, Intel Xeon).", "r²SCAN+rVV10 elastic constants in VASP, 6 runs (100 to 103 atoms): 3,008 to 3,950 s each on 16 vCPUs (AMD EPYC).", "HSE06 levels in VASP, 4 runs (100 to 103 atoms): 212 to 449 s each on 16 vCPUs (AMD EPYC, Intel Xeon).", "r²SCAN optical spectrum in VASP, 4 runs (100 to 103 atoms): 1,262 to 2,746 s each on 16 vCPUs (AMD EPYC, Intel Xeon)."]}